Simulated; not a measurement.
{"formula": "La6CuTe5", "space_group": "C2/m", "property": "relaxed structure and formation energy", "method": {"name": "r²SCAN+rVV10", "program": "dft"}, "notes": ["The values with spin–orbit coupling rest on a further run, with no atom moved. All the others leave it out.", "The hull is built from a list of measured and predicted phases of these elements, in the same method. Most of those were relaxed by a learned potential and then loosely by DFT, which in a few left the potential's cell as it was.", "In our tests the cohesive energies of 22 transition metals missed by 0.4 eV per atom on average, and a compound carries its elements' errors in proportion.", "The states at the Fermi level are averaged over about 0.1 eV.", "A label such as La1 counts that element's sites, in the structure's order.", "The formation energy is relative to double hcp La, fcc Cu and trigonal Te.", "Our list of phases has no other structure of this formula, so none was compared."], "structure": {"cell": {"a": 7.877, "b": 13.59, "c": 7.839, "beta": 109.74}, "sites": [["La", "4i", 0.2344, 0, 0.7535], ["La", "8j", 0.2652, 0.3426, 0.7646], ["Cu", "2a", 0, 0, 0], ["Te", "2d", 0, 0.5, 0.5], ["Te", "4g", 0, 0.3357, 0], ["Te", "4h", 0, 0.177, 0.5]], "relaxed_in": "r²SCAN+rVV10", "before_relaxation": {"source": "a guess, made by putting other elements into a known structure and scaling its cell", "space_group": "C2/m", "cell": {"a": 7.862, "b": 13.606, "c": 7.849, "beta": 109.5}, "sites": [["La", "4i", 0.2525, 0, 0.7479], ["La", "8j", 0.2481, 0.3314, 0.7485], ["Cu", "2a", 0, 0, 0], ["Te", "2d", 0, 0.5, 0.5], ["Te", "4g", 0, 0.3339, 0], ["Te", "4h", 0, 0.1669, 0.5]]}}, "values": {"formation_energy_eV_per_atom": -1.54, "energy_above_hull_meV_per_atom": 20, "cohesive_energy_eV_per_atom": 5.04, "band_gap_eV": 0.0, "states_at_fermi_level_per_eV_per_atom": 0.58, "unenhanced_sommerfeld_coefficient_mJ_per_K2_per_mol_of_atoms": 1.37, "density_g_per_cm3": 6.45, "volume_Å3_per_atom": 32.91, "magnetic_order": "none", "formation_energy_with_spin_orbit_eV_per_atom": -1.536, "band_gap_with_spin_orbit_eV": 0.0, "states_at_fermi_level_with_spin_orbit_per_eV_per_atom": 0.58, "dimensions_of_bonding": 3, "is_polar": false, "nearest_neighbours_Å": {"La–Cu": 3.02, "La–Te": 3.21}, "neighbours": {"La1": "1 Cu at 3.09 Å and 5 Te (2 at 3.22, 2 at 3.27 and 1 at 3.34 Å)", "La2": "1 Cu at 3.02 Å and 5 Te (1 at 3.21, 3 at 3.22 and 1 at 3.29 Å)", "Cu": "6 La (4 at 3.02 and 2 at 3.09 Å) [octahedron]", "Te1": "6 La (4 at 3.21 and 2 at 3.34 Å)", "Te2": "6 La at 3.22 Å", "Te3": "6 La (2 at 3.22, 2 at 3.27 and 2 at 3.29 Å)"}, "lowest_mixture_of_other_formulas": [{"formula": "LaTe", "space_group": "Fm-3m", "share_of_atoms": 0.833, "formation_energy_eV_per_atom": -1.842, "structure_is_from": "the Materials Project"}, {"formula": "LaCu", "space_group": "Pnma", "share_of_atoms": 0.167, "formation_energy_eV_per_atom": -0.147, "structure_is_from": "the Materials Project"}], "energy_above_that_mixture_meV_per_atom": 20}, "notes_on_the_results": {"notes": ["DFT reaches this structure both by itself and after a learned potential has taken the relaxation's first steps. No distortion of lower symmetry was looked for, except any that an order of spins or orbitals brings, so the crystal may be unstable against one.", "Through its 5 Te, each La shares edges with 8 La, and corners with 9 La (La–Te–La 83 to 180°). That count leaves out Cu.", "No lower state came from starting with parallel spins."], "on_the_method": {"known_error": "On compounds with a large volume per atom in our tests, it missed measured formation enthalpies by 0.06 eV per atom and volumes by 1.7% on average. Its competing phases and elements may have used any of our builds. Put on one zero, their energies agreed within 0.13 meV per atom in nine of ten, but about one magnetic run in fifty ended in another state."}}, "run_times": {"relaxation_and_ground_state": ["The learned potential PET-MAD, first guess at the structure, which DFT may not use (12 atoms): 10 s on 4 vCPUs (AMD EPYC).", "r²SCAN+rVV10 single point, 2 runs (12 atoms, 3×3×3 k-mesh, spin-polarised): 51 to 75 s each on 4 vCPUs (Intel Xeon).", "r²SCAN+rVV10 single point, 4 runs (12 atoms): from 9 s (100 k-points, light settings) to 34 s (100 k-points, spin-polarised, light settings) on 16 vCPUs (AMD EPYC), summing to 84 s.", "r²SCAN+rVV10 relaxation, 2 runs (12 atoms): 14 s (36 k-points, 5 steps) and 17 s (96 k-points, 4 steps) on 16 vCPUs (AMD EPYC).", "r²SCAN+rVV10 single point with band energies (12 atoms, 5×5×5 k-mesh, bands at 185 k-points): 25 s on 16 vCPUs (AMD EPYC).", "r²SCAN+rVV10 single point with density of states (12 atoms, 60 k-points, 480-point k-mesh for the density of states): 24 s on 16 vCPUs (AMD EPYC).", "r²SCAN+rVV10+SOC single point with density of states (12 atoms, 60 k-points, 480-point k-mesh for the density of states): 90 s on 16 vCPUs (AMD EPYC).", "Together these used 77 vCPU-minutes."]}}